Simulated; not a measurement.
{"formula": "AgPd(IO3)3", "space_group": "P-1", "property": "relaxed structure and ground state", "method": {"name": "MS2", "program": "VASP 6.6.1", "in_general": "The crystal is relaxed with density functional theory in VASP, a plane-wave PAW code, using MS2, a meta-GGA functional, with spin. DFT starts from a learned potential's guess (PET-MAD or PET-OMat) where that lies near the starting structure, and from the starting structure too where the guess goes far. A few collinear magnetic orders are tried wherever a moment survives, and the relaxation keeps the starting symmetry unless such an order lowers it. All this is at 0 K, for perfectly ordered crystals, without zero-point energy, spin–orbit coupling, a Hubbard U or long-range dispersion forces. VASP gives the energies, forces and stresses, and our own optimiser moves the atoms and the cell, with the stress corrected for the finite cutoff. In our tests, runs on one structure settled in states up to 0.17 eV per atom apart, and volumes were up to 8% too small."}, "structure": {"cell": {"a": 7.258, "b": 8.282, "c": 8.425, "alpha": 63.19, "beta": 76.54, "gamma": 82.98}, "sites": [["Ag", "2i", 0.3143, 0.135, 0.1707], ["Pd", "1a", 0, 0, 0], ["Pd", "1b", 0, 0, 0.5], ["I", "2i", 0.2645, 0.6508, 0.7601], ["I", "2i", 0.2788, 0.2108, 0.5953], ["I", "2i", 0.3048, 0.7056, 0.2121], ["O", "2i", 0.0831, 0.2246, 0.7763], ["O", "2i", 0.1204, 0.8665, 0.7168], ["O", "2i", 0.1204, 0.2303, 0.4424], ["O", "2i", 0.2192, 0.5719, 0.0006], ["O", "2i", 0.2762, 0.9278, 0.0138], ["O", "2i", 0.3218, 0.4469, 0.5036], ["O", "2i", 0.3397, 0.8145, 0.3495], ["O", "2i", 0.4478, 0.3336, 0.8733], ["O", "2i", 0.4938, 0.7595, 0.6869]], "relaxed_in": "MS2", "starting_structure": "a measured one from the Crystallography Open Database", "before_relaxation": {"space_group": "P-1", "cell": {"a": 7.315, "b": 7.991, "c": 8.575, "alpha": 63.75, "beta": 76.59, "gamma": 82.27}, "sites": [["Ag", "2i", 0.3167, 0.1786, 0.1575], ["Pd", "1a", 0, 0, 0], ["Pd", "1b", 0, 0, 0.5], ["I", "2i", 0.2465, 0.644, 0.768], ["I", "2i", 0.2798, 0.2091, 0.603], ["I", "2i", 0.3058, 0.7156, 0.2144], ["O", "2i", 0.0791, 0.2238, 0.7721], ["O", "2i", 0.0894, 0.8586, 0.731], ["O", "2i", 0.1405, 0.2263, 0.4422], ["O", "2i", 0.2136, 0.5601, 0.0035], ["O", "2i", 0.2738, 0.9311, 0.0134], ["O", "2i", 0.3214, 0.4513, 0.5092], ["O", "2i", 0.325, 0.8335, 0.3455], ["O", "2i", 0.4461, 0.3266, 0.8576], ["O", "2i", 0.4625, 0.7641, 0.6871]]}}, "values": {"volume_Å3_per_atom": 15.7, "density_g_per_cm3": 5.58, "formation_energy_eV_per_atom": -0.332, "band_gap_eV": 1.97, "least_direct_gap_eV": 1.97, "magnetic_order": "none"}, "measured": ["Measured at 173 K: a = 7.315 Å, b = 7.991 Å, c = 8.575 Å, α = 63.75°, β = 76.59° and γ = 82.27° (Sun et al., Inorganic Chemistry, 2010; COD 4316839). The relaxed volume is 0.6% larger. In the measured cell, the relaxed fractional coordinates put the farthest atom 0.32 Å from its measured place."], "notes_on_the_results": {"notes": ["Relaxed AgPd(IO₃)₃: space group P-1, 28 atoms in the primitive cell, 15.70 Å³ per atom, 5.58 g/cm³", "Neighbours: Ag has 5 O at 2.34 to 2.78 Å and 1 Pd at 3.01 Å [2 more O at 3.08 to 3.12 Å]. Pd1 has 4 O (2 at 1.99 and 2 at 2.04 Å) [PdO₄ square]. Pd2 has 4 O at 2.00 Å and 2 Ag at 3.01 Å [PdO₄ square]. I1 has 3 O (1 at 1.79, 1 at 1.83 and 1 at 1.89 Å) [IO₃ trigonal pyramid]. I2 and I3 have 4 O (3 at 1.79 to 1.87 and 1 at 2.44 to 2.49 Å) [IO₃ trigonal pyramid]. O1 and O2 have 1 I at 1.86 to 1.89 Å and 1 Pd at 1.99 to 2.00 Å (I–O–Pd 119 to 124°). O3 and O5 have 1 I at 1.86 to 1.87 Å, 1 Pd at 2.00 to 2.04 Å (I–O–Pd 113 to 115°) and 1 Ag at 2.66 to 2.78 Å. O4 has 1 I at 1.79 Å. O6 has 2 I at 1.79 and 2.44 Å (134° apart). O7 and O8 have 1 I at 1.82 to 1.83 Å and 1 Ag at 2.34 to 2.40 Å (I–O–Ag 107 to 117°). O9 has 2 I at 1.83 and 2.49 Å and 1 Ag at 2.48 Å.", "The strongest bonds, judged by their lengths, form a three-dimensional network, which would be layers without the I–O bonds of 2.44 Å or more.", "Formation energy: −0.332 eV per atom, from fcc Ag (space group Fm-3m), fcc Pd (space group Fm-3m, ferromagnetic in MS2, unlike the real metal), solid I₂ (space group Cmce) and O₂ molecules.", "Magnetism: no moments survive from a start with parallel spins.", "Band gap (MS2): 1.97 eV, direct, at the zone-boundary point k = (0.5, 0, 0). The valence bands are as high at a point near k = (−0.31, 0.17, 0.04), to within 0.01 eV. Here k is in the reciprocal axes of the conventional cell."]}, "run_times": {"this_calculation": ["The learned potential PET-MAD, first guess at the structure, which DFT may not use (28 atoms): 18 s on 4 vCPUs (Intel Xeon).", "VASP, MS2 single point, 2 runs (28 atoms): 4.7 min (12 k-points, spin-polarised, light settings) and 13 min (60 k-points) on 16 vCPUs (AMD EPYC).", "The learned potential PET-OMat, finite-difference Hessian to precondition DFT's relaxation (28 atoms): 14 s on 4 vCPUs (Intel Xeon).", "VASP, MS2 relaxation (28 atoms, 12 k-points, 8 steps): 13 min on 16 vCPUs (Intel Xeon).", "VASP, MS2 single point with band energies (28 atoms, 36 k-points, bands at 163 k-points): 55 min on 16 vCPUs (Intel Xeon).", "Together these used 23 vCPU-hours."]}}